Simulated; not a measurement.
{"formula": "Cu2AuGaSe4", "space_group": "I-42m", "property": "Mössbauer parameters", "of": {"nucleus": "197Au"}, "method": {"name": "r²SCAN", "program": "dft", "known_error": "Those of linear gold(I) were 11 to 38% too small, and those of square-planar gold(III) up to 1.9 mm/s off, most of all where the measured one is near zero."}, "notes": ["Spin–orbit coupling is left out, which can move the gradients at and beside Au. In our tests it moved some heavy elements' by next to nothing, and Bi's in Bi₂Se₃ by over half."], "structure": {"cell": {"a": 5.674, "c": 11.041}, "sites": [["Cu", "4d", 0, 0.5, 0.25], ["Au", "2a", 0, 0, 0], ["Ga", "2b", 0, 0, 0.5], ["Se", "8i", 0.2399, 0.2399, 0.3665]], "relaxed_in": "r²SCAN", "starting_structure": "a calculated one from the Alexandria database"}, "values": {"sites": {"Au": {"isomer_shift_mm_per_s": null, "quadrupole_splitting_mm_per_s": 0.43, "Vzz_1e21_V_per_m2": 4.07, "asymmetry": 0, "Vzz_axis": "along c"}}}, "ground_state": {"method": "r²SCAN", "program": "dft", "energy_above_hull_meV_per_atom": 76, "magnetic_order": "none"}, "notes_on_the_results": {"notes": ["The parameters are for atoms at rest. Velocities are for the γ ray of 77.3 keV. The splitting has the sign of eQVzz, for the ground level's tabulated quadrupole moment Q of +547 mb (Stone, IAEA, INDC(NDS)-0833, 2021).", "At Au the isomer shift comes out as −0.69 mm/s.", "By Löwdin's projections in the DFT code, Au's d orbitals hold 9.66 electrons, and dxy + dx²−y² − (dxz + dyz)/2 − dz² is −0.01, with z along the axis of Vzz. These counts move charge from anions to cations, so they compare only between sites with like neighbours, and to about 0.03 electron. A positive imbalance makes Vzz more positive, but uneven p orbitals, which aren't counted, often outweigh it.", "The isomer shift is against a source in Pt, from the density at the nucleus by a straight line that is fitted to the measured shifts of 12 sites. It misses those by nearly a fifth of their range, so the shift isn't given as a value."]}, "run_times": {"this_property": ["r²SCAN single point with electric field gradients (8 atoms, 2,304 k-points): 2.6 min on 4 vCPUs (Intel Xeon).", "r²SCAN single point with electric field gradients on a coarser k-mesh as a check (8 atoms, 1,024 k-points): 91 s on 4 vCPUs (Intel Xeon).", "r²SCAN single point (8 atoms, 600 k-points): 40 s on 4 vCPUs (AMD EPYC).", "Together these used 19 vCPU-minutes."]}}